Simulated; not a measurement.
{"series": "Core levels of the products of the adsorption of aldehydes and ketones on Ru(0001), with a full layer of H in fcc hollows", "what_changes": "the groups on the carbonyl", "about": "These values are gathered from the members' own records, and the series may have further members that aren't given here. A pair of members is compared in the methods that have both. The methods disagree on it if two put it in opposite orders, each by more than any stated margin, and it's otherwise too close to tell if one is within that margin. Signs are counted likewise. A percentage is null where the mean size is within the margin. Agreement between methods doesn't show that they're right.", "quantities": [{"quantity": "O 1s binding energy from the Fermi level, in eV", "methods_and_checks": ["Plane-wave PAW DFT in VASP 6.6.1, as the difference of total energies with and without a core hole, corrected on a surface for the hole's periodic images. Each functional takes the same structure, which r²SCAN+rVV10 in our DFT code relaxed, mostly from a learned potential's proposal. Each element's binding energies are tied to one measured line, so the functionals' agreement on their size shows little, and it's their changes between members that test them. The runs have a frozen core, and on our test molecules r²SCAN's 2p shifts of Al, Si, P and S were on average 6 to 7% larger than all-electron PySCF's, by up to 0.6 eV, and some metals' were off by as large a share or more. A small shift whose initial- and final-state parts nearly cancel can be off by a larger one. A member with unlike atoms of an element gives the sort that its note names. Unless the quantity names an element, that atom can be of another element from one member to the next, as the one that binds comes first. Outside metals each face has its own zero, its vacuum level, so a change of binding energy between faces includes that of their potentials, and spectra wouldn't show it as it stands. Members can differ in their site and coverage, and their own records have the known errors."], "members": [{"member": "HCHO", "note": "1s of O in CH3O, bonded to C, and to 3 Ru of the surface", "r²SCAN": 531.38, "RPBE": 531.43, "PBEsol": 531.66}, {"member": "MeCHO", "note": "1s of O in C2H5O, bonded to C, and to 3 Ru of the surface", "r²SCAN": 531.28, "RPBE": 531.34, "PBEsol": 531.56}, {"member": "acetone", "note": "1s of O in C3H7O, bonded to C, and to 3 Ru of the surface", "r²SCAN": 531.16, "RPBE": 531.21, "PBEsol": 531.45}, {"member": "butanal", "note": "1s of O in C4H9O, bonded to C, and to 3 Ru of the surface; its sort is unchecked against measurements", "r²SCAN": 531.21, "RPBE": 531.27, "PBEsol": 531.5}], "agreement": {"margin": 0.1, "all methods": {"on_each_member's_sign": {"agree": 4, "disagree": 0}, "on_each_pair's_order": {"agree": 3, "disagree": 0, "too_close_to_tell": 3}}, "RPBE against r²SCAN": {"on_each_member's_sign": {"agree": 4, "disagree": 0}, "on_each_pair's_order": {"agree": 3, "disagree": 0, "too_close_to_tell": 3}, "mean_difference": 0.055, "mean_absolute_difference_as_percent_of_the_mean_size": 0.0, "mean_absolute_difference_in_changes_between_members_as_percent_of_their_mean_size": 5.5}, "PBEsol against r²SCAN": {"on_each_member's_sign": {"agree": 4, "disagree": 0}, "on_each_pair's_order": {"agree": 3, "disagree": 0, "too_close_to_tell": 3}, "mean_difference": 0.285, "mean_absolute_difference_as_percent_of_the_mean_size": 0.1, "mean_absolute_difference_in_changes_between_members_as_percent_of_their_mean_size": 5.5}}}, {"quantity": "shift of the named atom's line from the free molecule's, in eV", "methods_and_checks": ["Plane-wave PAW DFT in VASP 6.6.1, as the difference of total energies with and without a core hole, corrected on a surface for the hole's periodic images. Each functional takes the same structure, which r²SCAN+rVV10 in our DFT code relaxed, mostly from a learned potential's proposal. Each element's binding energies are tied to one measured line, so the functionals' agreement on their size shows little, and it's their changes between members that test them. The runs have a frozen core, and on our test molecules r²SCAN's 2p shifts of Al, Si, P and S were on average 6 to 7% larger than all-electron PySCF's, by up to 0.6 eV, and some metals' were off by as large a share or more. A small shift whose initial- and final-state parts nearly cancel can be off by a larger one. A member with unlike atoms of an element gives the sort that its note names. Unless the quantity names an element, that atom can be of another element from one member to the next, as the one that binds comes first. Outside metals each face has its own zero, its vacuum level, so a change of binding energy between faces includes that of their potentials, and spectra wouldn't show it as it stands. Members can differ in their site and coverage, and their own records have the known errors."], "members": [{"member": "HCHO", "note": "1s of O in CH3O, bonded to C, and to 3 Ru of the surface; counted from free HCHO's O bonded to C", "r²SCAN": -3.06, "RPBE": -3.19, "PBEsol": -2.92}, {"member": "MeCHO", "note": "1s of O in C2H5O, bonded to C, and to 3 Ru of the surface; counted from free MeCHO's O bonded to C", "r²SCAN": -2.17, "RPBE": -2.25, "PBEsol": -1.97}, {"member": "acetone", "note": "1s of O in C3H7O, bonded to C, and to 3 Ru of the surface; counted from free acetone's O bonded to C", "r²SCAN": -1.62, "RPBE": -1.7, "PBEsol": -1.4}, {"member": "butanal", "note": "1s of O in C4H9O, bonded to C, and to 3 Ru of the surface; counted from free butanal's O bonded to C; its sort is unchecked against measurements", "r²SCAN": -1.98, "RPBE": -2.04, "PBEsol": -1.76}], "agreement": {"margin": 0.1, "all methods": {"on_each_member's_sign": {"agree": 4, "disagree": 0}, "on_each_pair's_order": {"agree": 6, "disagree": 0}}, "RPBE against r²SCAN": {"on_each_member's_sign": {"agree": 4, "disagree": 0}, "on_each_pair's_order": {"agree": 6, "disagree": 0}, "mean_difference": -0.0875, "mean_absolute_difference_as_percent_of_the_mean_size": 4.0, "mean_absolute_difference_in_changes_between_members_as_percent_of_their_mean_size": 4.7}, "PBEsol against r²SCAN": {"on_each_member's_sign": {"agree": 4, "disagree": 0}, "on_each_pair's_order": {"agree": 6, "disagree": 0}, "mean_difference": 0.195, "mean_absolute_difference_as_percent_of_the_mean_size": 8.8, "mean_absolute_difference_in_changes_between_members_as_percent_of_their_mean_size": 5.8}}}, {"quantity": "C 1s binding energy from the Fermi level, in eV", "methods_and_checks": ["Plane-wave PAW DFT in VASP 6.6.1, as the difference of total energies with and without a core hole, corrected on a surface for the hole's periodic images. Each functional takes the same structure, which r²SCAN+rVV10 in our DFT code relaxed, mostly from a learned potential's proposal. Each element's binding energies are tied to one measured line, so the functionals' agreement on their size shows little, and it's their changes between members that test them. The runs have a frozen core, and on our test molecules r²SCAN's 2p shifts of Al, Si, P and S were on average 6 to 7% larger than all-electron PySCF's, by up to 0.6 eV, and some metals' were off by as large a share or more. A small shift whose initial- and final-state parts nearly cancel can be off by a larger one. A member with unlike atoms of an element gives the sort that its note names. Unless the quantity names an element, that atom can be of another element from one member to the next, as the one that binds comes first. Outside metals each face has its own zero, its vacuum level, so a change of binding energy between faces includes that of their potentials, and spectra wouldn't show it as it stands. Members can differ in their site and coverage, and their own records have the known errors."], "members": [{"member": "HCHO", "note": "1s of C in CH3O, bonded to 3 H and O", "r²SCAN": 286.01, "RPBE": 285.99, "PBEsol": 285.95}, {"member": "MeCHO", "note": "1s of C in C2H5O, bonded to 2 H, O and C", "r²SCAN": 286.06, "RPBE": 286.04, "PBEsol": 286.04}, {"member": "acetone", "note": "1s of C in C3H7O, bonded to H, O and 2 C", "r²SCAN": 286.12, "RPBE": 286.1, "PBEsol": 286.16}, {"member": "butanal", "note": "1s of C in C4H9O, bonded to 2 H, O and C; its sort is unchecked against measurements", "r²SCAN": 285.88, "RPBE": 285.86, "PBEsol": 285.88}], "agreement": {"margin": 0.1, "all methods": {"on_each_member's_sign": {"agree": 4, "disagree": 0}, "on_each_pair's_order": {"agree": 3, "disagree": 0, "too_close_to_tell": 3}}, "RPBE against r²SCAN": {"on_each_member's_sign": {"agree": 4, "disagree": 0}, "on_each_pair's_order": {"agree": 4, "disagree": 0, "too_close_to_tell": 2}, "mean_difference": -0.02, "mean_absolute_difference_as_percent_of_the_mean_size": 0.0, "mean_absolute_difference_in_changes_between_members_as_percent_of_their_mean_size": 0.0}, "PBEsol against r²SCAN": {"on_each_member's_sign": {"agree": 4, "disagree": 0}, "on_each_pair's_order": {"agree": 3, "disagree": 0, "too_close_to_tell": 3}, "mean_difference": -0.01, "mean_absolute_difference_as_percent_of_the_mean_size": 0.0, "mean_absolute_difference_in_changes_between_members_as_percent_of_their_mean_size": 41.6}}}, {"quantity": "shift from the substrate's own line, of a surface atom that the species has changed, in eV", "methods_and_checks": ["Plane-wave PAW DFT in VASP 6.6.1, as the difference of total energies with and without a core hole, corrected on a surface for the hole's periodic images. Each functional takes the same structure, which r²SCAN+rVV10 in our DFT code relaxed, mostly from a learned potential's proposal. Each element's binding energies are tied to one measured line, so the functionals' agreement on their size shows little, and it's their changes between members that test them. The runs have a frozen core, and on our test molecules r²SCAN's 2p shifts of Al, Si, P and S were on average 6 to 7% larger than all-electron PySCF's, by up to 0.6 eV, and some metals' were off by as large a share or more. A small shift whose initial- and final-state parts nearly cancel can be off by a larger one. A member with unlike atoms of an element gives the sort that its note names. Unless the quantity names an element, that atom can be of another element from one member to the next, as the one that binds comes first. Outside metals each face has its own zero, its vacuum level, so a change of binding energy between faces includes that of their potentials, and spectra wouldn't show it as it stands. Members can differ in their site and coverage, and their own records have the known errors."], "members": [{"member": "HCHO", "note": "3d5/2 of surface Ru bonded to 2 H and 9 Ru, and to O of the species", "r²SCAN": -0.01, "RPBE": -0.01, "PBEsol": -0.01}, {"member": "MeCHO", "note": "3d5/2 of surface Ru bonded to 2 H and 9 Ru, and to O of the species", "r²SCAN": -0.02, "RPBE": -0.02, "PBEsol": -0.02}, {"member": "acetone", "note": "3d5/2 of surface Ru bonded to 2 H and 9 Ru, and to O of the species", "r²SCAN": 0.0, "RPBE": 0.0, "PBEsol": 0.0}, {"member": "butanal", "note": "3d5/2 of surface Ru bonded to 2 H and 9 Ru, and to O of the species; its sort is unchecked against measurements", "r²SCAN": -0.01, "RPBE": -0.01, "PBEsol": -0.02}], "agreement": {"margin": 0.1, "all methods": {"on_each_member's_sign": {"agree": 0, "disagree": 0, "too_close_to_tell": 4}, "on_each_pair's_order": {"agree": 0, "disagree": 0, "too_close_to_tell": 6}}, "RPBE against r²SCAN": {"on_each_member's_sign": {"agree": 0, "disagree": 0, "too_close_to_tell": 4}, "on_each_pair's_order": {"agree": 0, "disagree": 0, "too_close_to_tell": 6}, "mean_difference": 0.0, "mean_absolute_difference_as_percent_of_the_mean_size": null, "mean_absolute_difference_in_changes_between_members_as_percent_of_their_mean_size": null}, "PBEsol against r²SCAN": {"on_each_member's_sign": {"agree": 0, "disagree": 0, "too_close_to_tell": 4}, "on_each_pair's_order": {"agree": 0, "disagree": 0, "too_close_to_tell": 6}, "mean_difference": -0.0025, "mean_absolute_difference_as_percent_of_the_mean_size": null, "mean_absolute_difference_in_changes_between_members_as_percent_of_their_mean_size": null}}}]}